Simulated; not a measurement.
{"formula": "MgCdSn2As4", "space_group": "I-4", "property": "band gap's change with temperature", "method": {"name": "the non-adiabatic theory of Allen, Heine and Cardona, with r²SCAN's electrons and harmonic phonons from displaced atoms in a supercell, and a learned potential's thermal expansion", "program": "VASP 6.6.1, with our DFT code for the Born charges, the electronic permittivity and the expansion's effect on the gap; UPET 0.3.1 for the learned potentials; phonopy 4.13.0 to test the phonons; and our own scripts for the force constants, the longest polar waves, Fröhlich's estimate and the expansion", "known_error": "In our tests on tetrahedral group IV, III–V and II–VI semiconductors, 12 slopes near 300 K were typically 12% off measurement, mostly too gentle, and 15 zero-point shifts 40% off (most against the values in Miglio et al., arXiv:2011.12765), mostly too large in size, but other crystals may err far more: in LiH the method missed nearly all of the gap's measured fall from 0 to 300 K."}, "notes": ["Each shift, and each change of the cell, is from the static crystal, whose atoms are at rest. A band edge's shift is positive upward in energy. The edges' wave vectors are the ground state's, and a real or warm crystal may order its valleys otherwise. Excitons, spin–orbit coupling and the phonons' anharmonicity are left out.", "The thermal expansion is by the quasi-harmonic approximation to first order, in the learned potential PET-OMAD, on a structure that the potential relaxed and DFT didn't. Its strains are put on the cell that is given, and DFT gives their effect on the gap.", "Such potentials' expansions are typically 10 to 20% off measurement, and sometimes far more, and they often err on which axis expands more.", "The phonons were calculated in one supercell, of 64 atoms and with one wave vector for its electrons, and interpolated to a mesh of 16×16×16, with a correction for longer polar waves.", "The interpolation has the atoms' dipoles but not their quadrupoles, which overstates the piezoelectric coupling to sound, and can steepen the gap's fall by a few hundredths of a meV/K.", "The vibrations are calculated without rVV10, in the cell that was relaxed with it.", "The real gap of some compounds of divalent Sn widens with warming. If this is such a crystal, even the slope's sign may be wrong. After our tests, and with our DFT code, this method gave PbTe +0.03 meV/K in all and −0.08 at a fixed lattice, against a measured +0.3 to +0.5 (quoted in arXiv:1809.02643).", "Fröhlich's binding, αħω, is what the field of the polar phonons alone would give a carrier at its band edge, and is only for comparison. Its mass is the square of the mean of √m over directions and over the edge's bands, a polar phonon's energy from the edge.", "The gap at 300 K is the ground state's gap without spin–orbit coupling plus the shift, so it has that gap's error."], "caution": "The crystal's structure or ground state is in some doubt; see the notes after the results.", "structure": {"cell": {"a": 6.094, "c": 11.909}, "sites": [["Mg", "2a", 0, 0, 0], ["Cd", "2c", 0, 0.5, 0.25], ["Sn", "2b", 0, 0, 0.5], ["Sn", "2d", 0, 0.5, 0.75], ["As", "8g", 0.2469, 0.2521, 0.8765]], "relaxed_in": "r²SCAN+rVV10", "starting_structure": "a calculated one from the Open Quantum Materials Database"}, "values": {"slope_at_300_K_meV_per_K": -0.32, "zero_point_shift_meV": -46, "shift_at_300_K_meV": -115, "change_from_0_to_300_K_meV": -69, "band_gap_at_300_K_in_r²SCAN+rVV10_eV": 0.43, "by_vibrations_at_a_fixed_lattice": {"slope_at_300_K_meV_per_K": -0.24, "zero_point_shift_meV": -28, "shift_at_300_K_meV": -85}, "by_thermal_expansion": {"slope_at_300_K_meV_per_K": -0.08, "zero_point_shift_meV": -18, "shift_at_300_K_meV": -30}, "valence_edge_at_a_fixed_lattice": {"at": "Γ", "slope_at_300_K_meV_per_K": 0.15, "zero_point_shift_meV": 17, "shift_at_300_K_meV": 53}, "conduction_edge_at_a_fixed_lattice": {"at": "Γ", "slope_at_300_K_meV_per_K": -0.09, "zero_point_shift_meV": -11, "shift_at_300_K_meV": -32}, "frohlich_coupling": {"hole": 0.19, "electron": 0.077}, "frohlich_binding_meV": {"hole": 5, "electron": 2}, "frohlich_mass_m_e": {"hole": 0.31, "electron": 0.051}, "mean_electronic_permittivity": 11.5, "mean_static_permittivity": 13.9, "mean_polar_phonon_meV": 28, "mean_phonon_meV": 20, "rms_displacement_along_one_axis_pm": {"Mg": {"0 K": 6.1, "300 K": 12.2}, "As": {"0 K": 4.4, "300 K": 10.7}, "Cd": {"0 K": 4.6, "300 K": 13.1}, "Sn": {"0 K": 3.9, "300 K": 10.4}}, "volume_change_in_a_learned_potential_percent": {"0 K": 0.38, "300 K": 0.64}, "axes_change_at_300_K_in_a_learned_potential_percent": {"a": 0.2, "c": 0.24}}, "ground_state": {"method": "r²SCAN+rVV10", "program": "our DFT code", "energy_above_hull_meV_per_atom": 0, "band_gap_eV": 0.55, "band_gap_with_spin_orbit_eV": 0.47, "magnetic_order": "none"}, "notes_on_the_results": {"notes": ["A second learned potential, PET-MAD, gives its own expansion, likewise of a structure that it relaxed, which moves the gap by −13 meV at 0 K and −10 meV at 300 K, with a slope of −0.016 meV/K.", "Halving that mesh moves the shifts at 0 and 300 K by 4 and 2 meV, and the slope by 0.01 meV/K.", "In VASP's runs for the vibrations, the gap between the wave vectors of the ground state's edges is 0.55 eV before any shift.", "The remaining notes are on the crystal's structure and ground state.", "At its size, the gap in r²SCAN+rVV10 is typically 20 to 40% too narrow, by our tests, and can be under half the real one."]}, "run_times": {"this_property": ["Our DFT code, r²SCAN single point (8 atoms, 200 k-points): 15 s on 4 vCPUs (AMD EPYC).", "Our DFT code, r²SCAN DFPT permittivity and Born charges with their ground state (8 atoms, 200 k-points, further k-points of its own for the field's response): 1.8 min on 16 vCPUs (AMD EPYC).", "The learned potential PET-OMAD, relaxation, and quasi-harmonic phonons in supercells (8-atom unit cell): 2.2 min on 4 vCPUs (AMD EPYC).", "Our DFT code, r²SCAN+rVV10 single point, 7 runs (8 atoms, 200 k-points): 15 to 19 s each on 4 vCPUs (AMD EPYC), summing to 2.0 min.", "Our DFT code, r²SCAN+rVV10 single point with band energies, 7 runs (8 atoms, 5×5×5 k-mesh): from 14 s to 17 s (both of those: bands at 37 k-points) on 4 vCPUs (AMD EPYC), summing to 1.9 min.", "The learned potential PET-MAD, relaxation, and quasi-harmonic phonons in supercells (8-atom unit cell): 2.6 min on 4 vCPUs (AMD EPYC)."]}}